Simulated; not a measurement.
{"formula": "C12H12F4O8Zn", "space_group": "P-1", "property": "infrared spectrum", "method": {"name": "r²SCAN+rVV10, from the harmonic vibrations at Γ and the Born charges, with the response to a field in r²SCAN", "program": "dft", "known_error": "In our tests of r²SCAN on 200 measured infrared and Raman lines of 41 crystals, half of the frequencies were within 1.6% and nine in ten within 7%, soft ones worst, but no intensity was compared with a measurement."}, "notes": ["By symmetry, the optical modes are 54Ag, seen in Raman spectra alone; and 54Au, seen in infrared spectra alone.", "Only a few kinds of bond are examined in naming a mode's motion, so it may also stretch others.", "The lines are at their harmonic, transverse frequencies. Stability away from Γ wasn't calculated. Intensities are areas, averaged over directions and for a mole of the formula as it's written. A relative one has the largest as 100, and is null where symmetry forbids the line. Only the main shares of the kinetic energy are given.", "Harmonic stretches of bonds to H lie several per cent above the real ones.", "The remaining notes are on the crystal's structure and ground state.", "The gap in r²SCAN+rVV10 is typically 20 to 30% too narrow, by our tests."], "values": {"infrared_active_lines": 54, "strongest_line_cm-1": 2994, "its_intensity_km_per_mol": 5187, "total_intensity_km_per_mol": 18793, "highest_polar_longitudinal_frequency_cm-1": 3194, "lines": [{"frequency_cm-1": 48, "symmetry": "Ag", "relative_intensity": null, "raman_active": true, "kinetic_energy": "F 60%, C 22%, O 17%", "motion": "turns C₈O₄F₄ groups"}, {"frequency_cm-1": 61, "symmetry": "Au", "relative_intensity": 0, "raman_active": false, "kinetic_energy": "O 35%, Zn 25%, C 21%"}, {"frequency_cm-1": 68, "symmetry": "Ag", "relative_intensity": null, "raman_active": true, "kinetic_energy": "F 33%, O 31%, C 31%", "motion": "turns C₈O₄F₄ groups"}, {"frequency_cm-1": 85, "symmetry": "Au", "relative_intensity": 0, "raman_active": false, "kinetic_energy": "C 35%, Zn 24%, O 21%"}, {"frequency_cm-1": 87, "symmetry": "Ag", "relative_intensity": null, "raman_active": true, "kinetic_energy": "O 39%, C 32%, F 23%"}, {"frequency_cm-1": 110, "symmetry": "Au", "relative_intensity": 0, "raman_active": false, "kinetic_energy": "C 43%, O 22%"}, {"frequency_cm-1": 114, "symmetry": "Ag", "relative_intensity": null, "raman_active": true, "kinetic_energy": "C 35%, O 35%, F 24%"}, {"frequency_cm-1": 120, "symmetry": "Ag", "relative_intensity": null, "raman_active": true, "kinetic_energy": "O 39%, C 36%"}, {"frequency_cm-1": 125, "symmetry": "Ag", "relative_intensity": null, "raman_active": true, "kinetic_energy": "O 38%, C 28%, F 26%"}, {"frequency_cm-1": 133, "symmetry": "Au", "relative_intensity": 0, "raman_active": false, "kinetic_energy": "C 39%, F 22%, O 20%"}, {"frequency_cm-1": 142, "symmetry": "Au", "relative_intensity": 0, "raman_active": false, "kinetic_energy": "F 35%, O 33%, Zn 21%"}, {"frequency_cm-1": 147, "symmetry": "Au", "relative_intensity": 0, "raman_active": false, "kinetic_energy": "F 67%", "motion": "bends C₈O₄F₄ groups"}, {"frequency_cm-1": 159, "symmetry": "Au", "relative_intensity": 0, "raman_active": false, "kinetic_energy": "O 66%, C 18%"}, {"frequency_cm-1": 167, "symmetry": "Ag", "relative_intensity": null, "raman_active": true, "kinetic_energy": "O 55%, F 24%", "motion": "bends C₈O₄F₄ groups"}, {"frequency_cm-1": 178, "symmetry": "Au", "relative_intensity": 2, "raman_active": false, "kinetic_energy": "O 38%, Zn 31%"}, {"frequency_cm-1": 188, "symmetry": "Au", "relative_intensity": 1, "raman_active": false, "kinetic_energy": "O 46%, C 18%, Zn 17%"}, {"frequency_cm-1": 192, "symmetry": "Ag", "relative_intensity": null, "raman_active": true, "kinetic_energy": "O 51%, C 34%", "motion": "shifts C₂H₆O₂ groups"}, {"frequency_cm-1": 205, "symmetry": "Ag", "relative_intensity": null, "raman_active": true, "kinetic_energy": "O 48%, C 30%"}, {"frequency_cm-1": 214, "symmetry": "Au", "relative_intensity": 1, "raman_active": false, "kinetic_energy": "O 33%, C 32%, F 21%", "motion": "bends C₈O₄F₄ groups"}, {"frequency_cm-1": 227, "symmetry": "Ag", "relative_intensity": null, "raman_active": true, "kinetic_energy": "O 59%, F 25%", "motion": "bends C₈O₄F₄ groups"}, {"frequency_cm-1": 241, "symmetry": "Au", "relative_intensity": 0, "raman_active": false, "kinetic_energy": "O 51%, C 19%, H 19%"}, {"frequency_cm-1": 245, "symmetry": "Ag", "relative_intensity": null, "raman_active": true, "kinetic_energy": "O 65%"}, {"frequency_cm-1": 249, "symmetry": "Au", "relative_intensity": 0, "raman_active": false, "kinetic_energy": "Zn 51%, O 20%, C 20%"}, {"frequency_cm-1": 254, "symmetry": "Ag", "relative_intensity": null, "raman_active": true, "kinetic_energy": "O 77%", "motion": "turns C₂H₆O₂ groups"}, {"frequency_cm-1": 260, "symmetry": "Au", "relative_intensity": 3, "raman_active": false, "kinetic_energy": "O 44%, C 33%", "motion": "bends C₈O₄F₄ groups"}, {"frequency_cm-1": 306, "symmetry": "Ag", "relative_intensity": null, "raman_active": true, "kinetic_energy": "F 56%, O 22%", "motion": "bends C₈O₄F₄ groups"}, {"frequency_cm-1": 309, "symmetry": "Ag", "relative_intensity": null, "raman_active": true, "kinetic_energy": "F 37%, O 36%, C 16%", "motion": "bends C₈O₄F₄ groups"}, {"frequency_cm-1": 310, "symmetry": "Au", "relative_intensity": 0, "raman_active": false, "kinetic_energy": "O 48%, H 20%", "motion": "stretches Zn–O"}, {"frequency_cm-1": 319, "symmetry": "Au", "relative_intensity": 0, "raman_active": false, "kinetic_energy": "F 87%", "motion": "bends C₈O₄F₄ groups"}, {"frequency_cm-1": 334, "symmetry": "Au", "relative_intensity": 0, "raman_active": false, "kinetic_energy": "O 44%, F 24%, C 15%"}, {"frequency_cm-1": 340, "symmetry": "Ag", "relative_intensity": null, "raman_active": true, "kinetic_energy": "O 40%, C 33%, H 16%", "motion": "bends C₈O₄F₄ groups"}, {"frequency_cm-1": 364, "symmetry": "Au", "relative_intensity": 0, "raman_active": false, "kinetic_energy": "O 39%, F 34%"}, {"frequency_cm-1": 375, "symmetry": "Ag", "relative_intensity": null, "raman_active": true, "kinetic_energy": "O 66%, C 21%", "motion": "bends C₈O₄F₄ groups"}, {"frequency_cm-1": 418, "symmetry": "Ag", "relative_intensity": null, "raman_active": true, "kinetic_energy": "C 85%", "motion": "bends C₈O₄F₄ groups"}, {"frequency_cm-1": 429, "symmetry": "Au", "relative_intensity": 1, "raman_active": false, "kinetic_energy": "O 78%", "motion": "bends C₂H₆O₂ groups"}, {"frequency_cm-1": 437, "symmetry": "Ag", "relative_intensity": null, "raman_active": true, "kinetic_energy": "O 67%, C 21%", "motion": "bends C₂H₆O₂ groups"}, {"frequency_cm-1": 446, "symmetry": "Ag", "relative_intensity": null, "raman_active": true, "kinetic_energy": "F 62%, C 33%", "motion": "bends C₈O₄F₄ groups"}, {"frequency_cm-1": 455, "symmetry": "Au", "relative_intensity": 0, "raman_active": false, "kinetic_energy": "O 59%, C 32%", "motion": "bends C₈O₄F₄ groups"}, {"frequency_cm-1": 501, "symmetry": "Au", "relative_intensity": 2, "raman_active": false, "kinetic_energy": "O 40%, F 35%, C 23%", "motion": "bends C₈O₄F₄ groups"}, {"frequency_cm-1": 502, "symmetry": "Ag", "relative_intensity": null, "raman_active": true, "kinetic_energy": "O 49%, C 38%", "motion": "bends C₈O₄F₄ groups"}, {"frequency_cm-1": 520, "symmetry": "Ag", "relative_intensity": null, "raman_active": true, "kinetic_energy": "F 65%, C 23%"}, {"frequency_cm-1": 566, "symmetry": "Ag", "relative_intensity": null, "raman_active": true, "kinetic_energy": "H 37%, C 32%, O 30%", "motion": "bends C₂H₆O₂ groups"}, {"frequency_cm-1": 569, "symmetry": "Au", "relative_intensity": 0, "raman_active": false, "kinetic_energy": "H 37%, C 32%, O 30%", "motion": "bends C₂H₆O₂ groups"}, {"frequency_cm-1": 615, "symmetry": "Au", "relative_intensity": 0, "raman_active": false, "kinetic_energy": "C 76%, O 18%", "motion": "bends C₈O₄F₄ groups"}, {"frequency_cm-1": 668, "symmetry": "Au", "relative_intensity": 0, "raman_active": false, "kinetic_energy": "C 95%", "motion": "bends C₈O₄F₄ groups"}, {"frequency_cm-1": 677, "symmetry": "Ag", "relative_intensity": null, "raman_active": true, "kinetic_energy": "C 86%", "motion": "bends C₈O₄F₄ groups"}, {"frequency_cm-1": 743, "symmetry": "Au", "relative_intensity": 10, "raman_active": false, "kinetic_energy": "O 39%, C 35%, F 23%", "motion": "bends C₈O₄F₄ groups"}, {"frequency_cm-1": 767, "symmetry": "Ag", "relative_intensity": null, "raman_active": true, "kinetic_energy": "O 56%, C 33%", "motion": "bends C₈O₄F₄ groups"}, {"frequency_cm-1": 784, "symmetry": "Ag", "relative_intensity": null, "raman_active": true, "kinetic_energy": "C 89%", "motion": "bends C₈O₄F₄ groups"}, {"frequency_cm-1": 791, "symmetry": "Au", "relative_intensity": 2, "raman_active": false, "kinetic_energy": "C 86%", "motion": "bends C₈O₄F₄ groups"}, {"frequency_cm-1": 846, "symmetry": "Ag", "relative_intensity": null, "raman_active": true, "kinetic_energy": "C 89%", "motion": "bends C₈O₄F₄ groups"}, {"frequency_cm-1": 877, "symmetry": "Au", "relative_intensity": 7, "raman_active": false, "kinetic_energy": "H 48%, C 28%, O 20%", "motion": "bends C₂H₆O₂ groups"}, {"frequency_cm-1": 881, "symmetry": "Ag", "relative_intensity": null, "raman_active": true, "kinetic_energy": "H 43%, O 31%, C 26%", "motion": "bends C₂H₆O₂ groups"}, {"frequency_cm-1": 889, "symmetry": "Au", "relative_intensity": 1, "raman_active": false, "kinetic_energy": "C 39%, H 35%, O 26%"}, {"frequency_cm-1": 889, "symmetry": "Ag", "relative_intensity": null, "raman_active": true, "kinetic_energy": "C 45%, H 34%, O 21%"}, {"frequency_cm-1": 898, "symmetry": "Au", "relative_intensity": 0, "raman_active": false, "kinetic_energy": "C 41%, O 29%, H 21%"}, {"frequency_cm-1": 918, "symmetry": "Au", "relative_intensity": 7, "raman_active": false, "kinetic_energy": "H 71%", "motion": "bends C₂H₆O₂ groups"}, {"frequency_cm-1": 941, "symmetry": "Ag", "relative_intensity": null, "raman_active": true, "kinetic_energy": "H 87%", "motion": "bends C₂H₆O₂ groups"}, {"frequency_cm-1": 1002, "symmetry": "Au", "relative_intensity": 9, "raman_active": false, "kinetic_energy": "C 58%, F 38%"}, {"frequency_cm-1": 1005, "symmetry": "Ag", "relative_intensity": null, "raman_active": true, "kinetic_energy": "H 71%, C 22%", "motion": "bends C₂H₆O₂ groups"}, {"frequency_cm-1": 1021, "symmetry": "Au", "relative_intensity": 9, "raman_active": false, "kinetic_energy": "H 78%", "motion": "bends C₂H₆O₂ groups"}, {"frequency_cm-1": 1035, "symmetry": "Ag", "relative_intensity": null, "raman_active": true, "kinetic_energy": "C 56%, H 23%, O 21%", "motion": "stretches C–O"}, {"frequency_cm-1": 1036, "symmetry": "Au", "relative_intensity": 4, "raman_active": false, "kinetic_energy": "C 54%, H 25%, O 21%", "motion": "stretches C–O"}, {"frequency_cm-1": 1049, "symmetry": "Ag", "relative_intensity": null, "raman_active": true, "kinetic_energy": "C 46%, O 31%, H 17%", "motion": "stretches C–C"}, {"frequency_cm-1": 1066, "symmetry": "Au", "relative_intensity": 6, "raman_active": false, "kinetic_energy": "C 57%, O 24%, H 19%", "motion": "stretches C–O"}, {"frequency_cm-1": 1074, "symmetry": "Ag", "relative_intensity": null, "raman_active": true, "kinetic_energy": "C 56%, O 25%, H 18%", "motion": "stretches C–O"}, {"frequency_cm-1": 1109, "symmetry": "Au", "relative_intensity": 1, "raman_active": false, "kinetic_energy": "H 56%, C 40%", "motion": "bends C₂H₆O₂ groups"}, {"frequency_cm-1": 1111, "symmetry": "Ag", "relative_intensity": null, "raman_active": true, "kinetic_energy": "H 56%, C 39%", "motion": "bends C₂H₆O₂ groups"}, {"frequency_cm-1": 1136, "symmetry": "Ag", "relative_intensity": null, "raman_active": true, "kinetic_energy": "C 66%, F 32%", "motion": "stretches C–F"}, {"frequency_cm-1": 1245, "symmetry": "Au", "relative_intensity": 1, "raman_active": false, "kinetic_energy": "H 90%", "motion": "bends C₂H₆O₂ groups"}, {"frequency_cm-1": 1246, "symmetry": "Ag", "relative_intensity": null, "raman_active": true, "kinetic_energy": "H 92%", "motion": "bends C₂H₆O₂ groups"}, {"frequency_cm-1": 1260, "symmetry": "Au", "relative_intensity": 2, "raman_active": false, "kinetic_energy": "C 62%, H 15%"}, {"frequency_cm-1": 1273, "symmetry": "Ag", "relative_intensity": null, "raman_active": true, "kinetic_energy": "H 91%", "motion": "bends C₂H₆O₂ groups"}, {"frequency_cm-1": 1277, "symmetry": "Au", "relative_intensity": 0, "raman_active": false, "kinetic_energy": "H 78%, C 17%", "motion": "bends C₂H₆O₂ groups"}, {"frequency_cm-1": 1351, "symmetry": "Ag", "relative_intensity": null, "raman_active": true, "kinetic_energy": "H 88%", "motion": "bends C₂H₆O₂ groups"}, {"frequency_cm-1": 1359, "symmetry": "Au", "relative_intensity": 14, "raman_active": false, "kinetic_energy": "H 73%, C 22%", "motion": "bends C₂H₆O₂ groups"}, {"frequency_cm-1": 1364, "symmetry": "Au", "relative_intensity": 1, "raman_active": false, "kinetic_energy": "C 99%", "motion": "stretches C–C antisymmetrically"}, {"frequency_cm-1": 1376, "symmetry": "Au", "relative_intensity": 27, "raman_active": false, "kinetic_energy": "C 58%, O 21%, H 19%", "motion": "stretches C–O"}, {"frequency_cm-1": 1381, "symmetry": "Ag", "relative_intensity": null, "raman_active": true, "kinetic_energy": "C 78%"}, {"frequency_cm-1": 1390, "symmetry": "Ag", "relative_intensity": null, "raman_active": true, "kinetic_energy": "H 76%, C 21%", "motion": "bends C₂H₆O₂ groups"}, {"frequency_cm-1": 1391, "symmetry": "Au", "relative_intensity": 1, "raman_active": false, "kinetic_energy": "H 78%, C 20%", "motion": "bends C₂H₆O₂ groups"}, {"frequency_cm-1": 1411, "symmetry": "Ag", "relative_intensity": null, "raman_active": true, "kinetic_energy": "C 66%, O 20%"}, {"frequency_cm-1": 1460, "symmetry": "Au", "relative_intensity": 2, "raman_active": false, "kinetic_energy": "C 56%, H 39%"}, {"frequency_cm-1": 1461, "symmetry": "Ag", "relative_intensity": null, "raman_active": true, "kinetic_energy": "H 72%, C 23%", "motion": "bends C₂H₆O₂ groups"}, {"frequency_cm-1": 1468, "symmetry": "Au", "relative_intensity": 4, "raman_active": false, "kinetic_energy": "C 56%, H 39%"}, {"frequency_cm-1": 1473, "symmetry": "Au", "relative_intensity": 13, "raman_active": false, "kinetic_energy": "C 76%, H 17%"}, {"frequency_cm-1": 1483, "symmetry": "Ag", "relative_intensity": null, "raman_active": true, "kinetic_energy": "H 87%", "motion": "bends C₂H₆O₂ groups"}, {"frequency_cm-1": 1484, "symmetry": "Au", "relative_intensity": 2, "raman_active": false, "kinetic_energy": "H 88%", "motion": "bends C₂H₆O₂ groups"}, {"frequency_cm-1": 1485, "symmetry": "Ag", "relative_intensity": null, "raman_active": true, "kinetic_energy": "H 94%", "motion": "bends C₂H₆O₂ groups"}, {"frequency_cm-1": 1489, "symmetry": "Au", "relative_intensity": 2, "raman_active": false, "kinetic_energy": "H 72%, C 24%", "motion": "bends C₂H₆O₂ groups"}, {"frequency_cm-1": 1504, "symmetry": "Au", "relative_intensity": 0, "raman_active": false, "kinetic_energy": "H 91%", "motion": "bends C₂H₆O₂ groups"}, {"frequency_cm-1": 1504, "symmetry": "Ag", "relative_intensity": null, "raman_active": true, "kinetic_energy": "H 92%", "motion": "bends C₂H₆O₂ groups"}, {"frequency_cm-1": 1592, "symmetry": "Ag", "relative_intensity": null, "raman_active": true, "kinetic_energy": "C 87%"}, {"frequency_cm-1": 1619, "symmetry": "Au", "relative_intensity": 36, "raman_active": false, "kinetic_energy": "C 70%, O 27%", "motion": "stretches C–O antisymmetrically"}, {"frequency_cm-1": 1632, "symmetry": "Ag", "relative_intensity": null, "raman_active": true, "kinetic_energy": "C 80%, O 18%", "motion": "stretches C–O antisymmetrically"}, {"frequency_cm-1": 1674, "symmetry": "Ag", "relative_intensity": null, "raman_active": true, "kinetic_energy": "C 99%", "motion": "stretches C–C antisymmetrically"}, {"frequency_cm-1": 2992, "symmetry": "Ag", "relative_intensity": null, "raman_active": true, "kinetic_energy": "H 93%", "motion": "stretches O–H"}, {"frequency_cm-1": 2994, "symmetry": "Au", "relative_intensity": 100, "raman_active": false, "kinetic_energy": "H 93%", "motion": "stretches O–H"}, {"frequency_cm-1": 3026, "symmetry": "Ag", "relative_intensity": null, "raman_active": true, "kinetic_energy": "H 95%", "motion": "stretches C–H symmetrically"}, {"frequency_cm-1": 3027, "symmetry": "Au", "relative_intensity": 3, "raman_active": false, "kinetic_energy": "H 95%", "motion": "stretches C–H symmetrically"}, {"frequency_cm-1": 3049, "symmetry": "Ag", "relative_intensity": null, "raman_active": true, "kinetic_energy": "H 94%", "motion": "stretches C–H symmetrically"}, {"frequency_cm-1": 3051, "symmetry": "Au", "relative_intensity": 6, "raman_active": false, "kinetic_energy": "H 94%", "motion": "stretches C–H symmetrically"}, {"frequency_cm-1": 3083, "symmetry": "Ag", "relative_intensity": null, "raman_active": true, "kinetic_energy": "H 90%", "motion": "stretches C–H antisymmetrically"}, {"frequency_cm-1": 3083, "symmetry": "Au", "relative_intensity": 0, "raman_active": false, "kinetic_energy": "H 90%", "motion": "stretches C–H antisymmetrically"}, {"frequency_cm-1": 3114, "symmetry": "Au", "relative_intensity": 0, "raman_active": false, "kinetic_energy": "H 90%", "motion": "stretches C–H antisymmetrically"}, {"frequency_cm-1": 3114, "symmetry": "Ag", "relative_intensity": null, "raman_active": true, "kinetic_energy": "H 90%", "motion": "stretches C–H antisymmetrically"}, {"frequency_cm-1": 3146, "symmetry": "Ag", "relative_intensity": null, "raman_active": true, "kinetic_energy": "H 93%", "motion": "stretches O–H"}, {"frequency_cm-1": 3154, "symmetry": "Au", "relative_intensity": 76, "raman_active": false, "kinetic_energy": "H 93%", "motion": "stretches O–H"}]}, "structure": {"cell": {"a": 4.99, "b": 8.788, "c": 9.176, "alpha": 116.73, "beta": 97.67, "gamma": 93.47}, "sites": [["Zn", "1a", 0, 0, 0], ["H", "2i", 0.0239, 0.2919, 0.7872], ["H", "2i", 0.1002, 0.0764, 0.6997], ["H", "2i", 0.0939, 0.2974, 0.043], ["H", "2i", 0.3904, 0.7977, 0.1329], ["H", "2i", 0.3979, 0.9267, 0.3489], ["H", "2i", 0.4829, 0.0779, 0.1873], ["C", "2i", 0.0056, 0.1718, 0.7955], ["C", "2i", 0.1961, 0.6723, 0.7674], ["C", "2i", 0.2906, 0.8941, 0.2245], ["C", "2i", 0.3505, 0.583, 0.6289], ["C", "2i", 0.3704, 0.6362, 0.5087], ["C", "2i", 0.4835, 0.4443, 0.6169], ["O", "2i", 0.0459, 0.5819, 0.8042], ["O", "2i", 0.1554, 0.197, 0.9521], ["O", "2i", 0.2333, 0.8362, 0.8364], ["O", "2i", 0.2976, 0.0452, 0.2013], ["F", "2i", 0.2401, 0.7651, 0.5091], ["F", "2i", 0.4839, 0.3909, 0.7318]], "relaxed_in": "r²SCAN+rVV10", "starting_structure": "a measured one from the Crystallography Open Database"}, "ground_state": {"method": "r²SCAN+rVV10", "program": "dft", "energy_above_hull_meV_per_atom": 269, "magnetic_order": "none"}, "notes_on_the_results": {"notes": ["The Born charges, as means over directions and each element's atoms, are 2.23 for Zn, 0.25 for H, 0.66 for C, −1.31 for O and −0.66 for F. A line's dipole needn't follow from the mean Born charges, since their principal values run from 1.60 to 2.81 for Zn, from −0.21 to 1.71 for H, from −0.84 to 2.85 for C, from −2.57 to −0.50 for O and from −1.59 to −0.12 for F.", "The remaining notes are on the crystal's structure and ground state.", "Its volume ends 6% smaller than in the measured structure from which it began. The calculation leaves out thermal and zero-point expansion."]}, "run_times": {"this_property": ["r²SCAN+rVV10 finite-difference Γ-point phonons with their ground state (37 atoms, 36 k-points): 5.5 min on 16 vCPUs (AMD EPYC).", "r²SCAN DFPT permittivity and Born charges with their ground state (37 atoms, 36 k-points, further k-points of its own for the field's response): 37 s on 16 vCPUs (Intel Xeon).", "Together these used 98 vCPU-minutes."]}}